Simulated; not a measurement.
{"formula": "ZnAu2F8", "space_group": "C2/m", "property": "orbital make-up of the electronic states", "method": {"name": "r²SCAN+rVV10, with Löwdin's projections of the states", "program": "our DFT code", "known_error": "In our tests on 61 crystals, our DFT code and VASP agreed within 0.05 eV on a centre and 1 point on a share nine times in ten, but another choice of orbitals often changes a share by 10 to 60% of itself, and typically moves a centre by 0.1 eV, or by 0.3 for an early metal's d and 0.7 for a metal's p."}, "notes": ["Our DFT code projects the states on free atoms' orbitals, made orthogonal by Löwdin's method, and our own script averages over energy, so counts and shares are approximate.", "A shell's centre is the mean energy of the middle 80% of its filled states, over all its element's atoms, and its marks are the means around their 10% and 90% points. Its count includes its share of the bonds, so a formally empty shell has one too.", "What a shell has below the lowest energy that is counted, as in the 2s bands of N, O and F, is left out, so its count can be short.", "In our tests against measurement (in arXiv:1505.05245 and arXiv:2007.11150), r²SCAN put the d states of Zn and Cd 1.6 to 3.2 eV too high.", "Energies are from the valence-band top, and states are counted down to −12 eV, or −17 for Zn 3d. A shell may have gaps between its marks, so its centre is a mean and needn't be a level. Weight in a distant band can pull a mark far out, and the centre too.", "The shares of the highest filled and the lowest empty state are means over any states that are degenerate with them. Those within 0.3 eV can differ, since a flatter band nearby can outweigh that state.", "The rest of the states lies in shells that aren't named, such as most elements' outer s, or in no orbital, as between the atoms. Most metals' empty p shells aren't projected on, so their neighbours' counts and shares take in part of that weight.", "These states are calculated without spin–orbit coupling, which would split Au 5d.", "The remaining notes are on the crystal's structure and ground state.", "In our tests on compounds of Rh, Ir, Pd, Pt or Au with oxygen or a halogen, the gap in r²SCAN+rVV10 was typically 30 to 50% narrower than HSE06's, which may itself be too wide."], "values": {"filled_shells": {"Zn 3d": {"electrons_per_atom": 9.9, "centre_eV": -3.84, "lower_mark_eV": -5.4, "upper_mark_eV": -2.0}, "Au 5d": {"electrons_per_atom": 8.6, "centre_eV": -2.84, "lower_mark_eV": -6.2, "upper_mark_eV": -0.5}, "F 2p": {"electrons_per_atom": 5.6, "centre_eV": -3.33, "lower_mark_eV": -6.1, "upper_mark_eV": -0.9}}, "shares_within_0.3_eV_of_the_valence_band_top_percent": {"F 2p": 48, "Au 5d": 47, "Zn 3d": 1, "the rest": 4}, "shares_within_0.3_eV_of_the_conduction_band_bottom_percent": {"Au 5d": 52, "F 2p": 39, "the rest": 9}, "shares_of_the_highest_filled_state_percent": {"F 2p": 53, "Au 5d": 43, "Zn 3d": 1, "the rest": 3}, "shares_of_the_lowest_empty_state_percent": {"Au 5d": 52, "F 2p": 37, "Zn 3d": 1, "the rest": 11}}, "structure": {"cell": {"a": 8.926, "b": 6.418, "c": 5.261, "beta": 101.42}, "sites": [["Zn", "2a", 0, 0, 0], ["Au", "4i", 0.3456, 0, 0.7424], ["F", "4i", 0.1254, 0, 0.7337], ["F", "4i", 0.4394, 0, 0.2512], ["F", "8j", 0.1495, 0.1972, 0.2386]], "relaxed_in": "r²SCAN+rVV10", "starting_structure": "a calculated one from the Alexandria database"}, "ground_state": {"method": "r²SCAN+rVV10", "program": "our DFT code", "energy_above_hull_meV_per_atom": 19, "magnetic_order": "none"}, "notes_on_the_results": {"notes": ["The remaining notes are on the crystal's structure and ground state.", "The crystal lies 19 meV per atom above another structure of this formula, a measured one (COD 1510406) in space group P2_1/c."]}, "run_times": {"this_property": ["Our DFT code, r²SCAN+rVV10 single point with density of states (11 atoms, 5×5×5 k-mesh, 11×11×11 k-mesh for the density of states): 15 s on 16 vCPUs (AMD EPYC)."]}}